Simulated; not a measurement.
{"formula": "GeSiSe3", "space_group": "C2/m", "property": "one free layer's structure and bands, and the energy to peel it off the crystal", "method": {"name": "r²SCAN+rVV10, with HSE06 for the gap that is marked so", "program": "dft", "known_error": "In our tests its exfoliation energies lay within the wide scatter of measurements for three crystals and 35% under the one measurement for a fourth, the gaps of 11 monolayers were on average a fifth narrower than tunnelling spectra give on a substrate (which itself narrows them), and the ionisation energies of three dichalcogenides were within 0.15 eV of the usual values on a substrate, so that with the narrow gaps their affinities came out 0.4 to 0.6 eV too large, while wide-gap BN's ionisation energy was 1.5 eV too small. Those tests were all without HSE06."}, "notes": ["Here k is in the reciprocal vectors of the layer's cell.", "The layer is polar, so its ionisation energies and affinities are for its lower face and then its upper one, by the heights in its structure.", "The layer's values leave out spin–orbit coupling.", "The layer was relaxed with about 14 Å of vacuum between its images, keeping its symmetry, and wasn't tested for distortions or unstable vibrations. Its cell is converged to about 0.3% by its stress, with any steps made between relaxations in fixed cells.", "The space group and the ground state are the bulk crystal's, as are the sizes of the errors in the later notes, though their warnings about the method hold for the layer too."], "caution": "Some of these results are doubtful; see the notes after them.", "structure": {"free_layer": {"layer_group_in_its_standard_setting": "cm11", "cell": {"a": 3.602, "b": 6.225, "gamma": 106.82}, "columns": ["element", "x", "y", "height_Å"], "atoms": [["Ge", 0.1007, 0.2015, -1.654], ["Si", 0.3837, 0.7674, 0.329], ["Se", 0.3099, 0.6198, -1.713], ["Se", 0.5784, 0.1569, 0.141], ["Se", 0.8453, 0.6907, 1.713]], "relaxed_in": "r²SCAN+rVV10"}, "bulk_crystal": {"cell": {"a": 11.943, "b": 3.627, "c": 11.646, "beta": 91.08}, "sites": [["Ge", "4i", 0.101, 0, 0.1245], ["Si", "4i", 0.3911, 0, 0.296], ["Se", "4i", 0.1478, 0, 0.5868], ["Se", "4i", 0.312, 0, 0.1205], ["Se", "4i", 0.4155, 0, 0.7193]], "relaxed_in": "r²SCAN+rVV10", "starting_structure": "a calculated one from the Alexandria database"}}, "values": {"exfoliation_energy_meV_per_Å2": 19.0, "exfoliation_energy_meV_per_atom": 82, "layer_band_gap_eV": 1.4, "layer_gap_is_direct": true, "layer_valence_top_at": "k = (0, 0.5)", "layer_conduction_bottom_at": "k = (0, 0.5)", "layer_band_gap_hse06_eV": 1.9, "layer_ionisation_energy_eV": [5.0, 5.21], "layer_electron_affinity_eV": [3.59, 3.81], "layer_step_in_vacuum_level_eV": 0.22, "layer_magnetic_order": "none", "layer_thickness_between_outermost_nuclei_Å": 3.43, "layer_strain_when_freed_percent": {"least": -0.7, "greatest": -0.2}, "layer_spacing_in_the_crystal_Å": 5.82, "shortest_contact_between_layers_Å": 3.55}, "ground_state": {"method": "r²SCAN+rVV10", "program": "dft", "energy_above_hull_meV_per_atom": 63, "magnetic_order": "none"}, "notes_on_the_results": {"notes": ["Where the edges lie is less sure than the gap, since other valleys may come close.", "In HSE06, by the DFT code, at the same positions and without spin–orbit coupling or a dipole correction, the layer's gap is 1.90 eV, direct or nearly so. The crystal's gap in HSE06 is 1.54 eV.", "The shortest contact between the crystal's layers is Ge–Se, which may be partly a chemical bond, unlike those in the van der Waals crystals of our tests.", "The remaining notes are on the crystal's structure and ground state.", "At its size, the gap in r²SCAN+rVV10 is typically 20 to 40% too narrow, by our tests, and can be under half the real one."]}, "run_times": {"this_property": ["r²SCAN+rVV10 single point, 7 runs: from 10 s to 13 s (both of those: 10 atoms, 84 k-points) on 4 vCPUs (AMD EPYC), summing to 83 s.", "r²SCAN+rVV10 single point, 9 runs (10 atoms, 84 k-points): 5 to 11 s each on 16 vCPUs, summing to 63 s.", "r²SCAN+rVV10 relaxation in a fixed cell, 4 runs (5 atoms, 28 k-points, cell with vacuum): from 13 s (6 steps) to 21 s (4 steps) on 4 vCPUs (AMD EPYC), summing to 67 s.", "r²SCAN+rVV10 single point with band energies, 2 runs (5 atoms, 28 k-points, cell with vacuum): 18 s (bands at 32 k-points) and 26 s (bands at 66 k-points) on 4 vCPUs (AMD EPYC).", "HSE06 single point with band energies (5 atoms, 54 k-points, bands at 2 k-points): 28 s on 32 vCPUs (AMD EPYC).", "HSE06 single point with band energies (10 atoms, 96 k-points, bands at 3 k-points): 51 s on 16 vCPUs (Intel Xeon).", "Together these used 58 vCPU-minutes."]}}